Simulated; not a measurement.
{"formula": "Ba2SrZn6", "space_group": "P6/mmm", "property": "Bader charges", "method": {"name": "r²SCAN, with Bader's analysis of the density", "program": "our DFT code", "known_error": "In our tests on over 100 crystals, our DFT code's and VASP's mean charges of an element differed by 0.01 e in the median, and by about 0.3 e at most, in perchlorates, where our DFT code's match a calculation with all the electrons."}, "notes": ["A Bader charge is not an oxidation state: in a salt it's usually smaller, and in an alloy it also counts how the atoms share the space.", "Our own script averages the atoms' charges, and gives any maximum of the density on a bond between two like atoms of a non-metal or metalloid to those atoms.", "Electrons between the atoms, as in an electride, count as an atom's unless the density has a maximum there."], "values": {"mean_charges_e": {"Ba": 1.16, "Sr": 1.35, "Zn": -0.61}, "mean_basin_volumes_Å3": {"Ba": 29.3, "Sr": 21.9, "Zn": 27.4}}, "structure": {"cell": {"a": 7.928, "c": 4.504}, "sites": [["Ba", "2c", "1/3", "2/3", 0], ["Sr", "1a", 0, 0, 0], ["Zn", "6k", 0.3282, 0, 0.5]], "relaxed_in": "r²SCAN", "starting_structure": "a calculated one from the Alexandria database"}, "ground_state": {"method": "r²SCAN", "program": "our DFT code", "energy_above_hull_meV_per_atom": 23, "magnetic_order": "none"}, "run_times": {"this_property": ["Our DFT code, r²SCAN single point with Bader charges (9 atoms, 539 k-points): 26 s on 4 vCPUs (AMD EPYC)."]}}